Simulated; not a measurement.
{"formula": "ZrCoNiGa", "space_group": "F-43m", "property": "Bader charges", "method": {"name": "r²SCAN, with Bader's analysis of the density", "program": "our DFT code", "known_error": "In our tests on over 100 crystals, our DFT code's and VASP's mean charges of an element differed by 0.01 e in the median, and by about 0.3 e at most, in perchlorates, where our DFT code's match a calculation with all the electrons."}, "notes": ["A Bader charge is not an oxidation state: in a salt it's usually smaller, and in an alloy it also counts how the atoms share the space.", "Our own script averages the atoms' charges, and gives any maximum of the density on a bond between two like atoms of a non-metal or metalloid to those atoms.", "Electrons between the atoms, as in an electride, count as an atom's unless the density has a maximum there.", "The remaining notes are on the crystal's structure and ground state.", "r²SCAN puts the magnetic metals Cr, Fe and Co too low in energy beside many of their compounds, so one that has been made can seem unstable, most of all where that element is among its competing phases.", "r²SCAN can give a metal moments that are too large, or that the real one lacks, and can choose the wrong order."], "values": {"mean_charges_e": {"Zr": 1.48, "Co": -0.56, "Ni": -0.76, "Ga": -0.16}, "mean_basin_volumes_Å3": {"Zr": 12.9, "Co": 14.2, "Ni": 14.6, "Ga": 14.7}}, "structure": {"cell": {"a": 6.084}, "sites": [["Zr", "4a", 0, 0, 0], ["Co", "4c", 0.25, 0.25, 0.25], ["Ni", "4d", 0.75, 0.75, 0.75], ["Ga", "4b", 0.5, 0.5, 0.5]], "relaxed_in": "r²SCAN", "starting_structure": "a calculated one from the Open Quantum Materials Database"}, "ground_state": {"method": "r²SCAN", "program": "our DFT code", "energy_above_hull_meV_per_atom": 19, "magnetic_order": "ferromagnetic"}, "run_times": {"this_property": ["Our DFT code, r²SCAN single point with Bader charges (4 atoms, 16×16×16 k-mesh, spin-polarised): 78 s on 4 vCPUs (AMD EPYC)."]}}